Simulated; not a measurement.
{"formula": "LaFeSn3", "space_group": "I4mm", "property": "Bader charges", "method": {"name": "r²SCAN, with Bader's analysis of the density", "program": "our DFT code", "known_error": "In our tests on over 100 crystals, our DFT code's and VASP's mean charges of an element differed by 0.01 e in the median, and by about 0.3 e at most, in perchlorates, where our DFT code's match a calculation with all the electrons."}, "notes": ["Sites are numbered by element in the order of the structure's list, and are given only where an element's atoms differ by 0.05 e or more.", "A Bader charge is not an oxidation state: in a salt it's usually smaller, and in an alloy it also counts how the atoms share the space.", "Our own script averages the atoms' charges, and gives any maximum of the density on a bond between two like atoms of a non-metal or metalloid to those atoms.", "Electrons between the atoms, as in an electride, count as an atom's unless the density has a maximum there.", "The values leave out spin–orbit coupling.", "The remaining notes are on the crystal's structure and ground state.", "r²SCAN puts the magnetic metals Cr, Fe and Co too low in energy beside many of their compounds, so one that has been made can seem unstable, most of all where that element is among its competing phases. r²SCAN puts grey tin, the reference for Sn, about 0.1 eV per atom too far below white tin, the metal (against the real difference in Mehl et al., arXiv:2010.07168). So a metal's formation energy can be about 0.1 eV too high for each Sn atom, as our fit to measured intermetallics also finds, with a wide scatter. That changes its energy above the hull only where elemental Sn is a competing phase.", "r²SCAN can give a metal moments that are too large, or that the real one lacks, and can choose the wrong order."], "structure": {"cell": {"a": 4.804, "c": 10.773}, "sites": [["La", "2a", 0, 0, 0], ["Fe", "2a", 0, 0, 0.3125], ["Sn", "2a", 0, 0, 0.5441], ["Sn", "4b", 0, 0.5, 0.2343]], "relaxed_in": "r²SCAN", "starting_structure": "a calculated one from the Alexandria database"}, "values": {"mean_charges_e": {"La": 1.47, "Fe": -0.25, "Sn": -0.4}, "charges_of_unlike_sites_e": {"Sn1": -0.67, "Sn2": -0.27}, "mean_basin_volumes_Å3": {"La": 24.7, "Fe": 16.2, "Sn": 27.8}}, "ground_state": {"method": "r²SCAN", "program": "our DFT code", "energy_above_hull_meV_per_atom": 124, "magnetic_order": "ferromagnetic"}, "run_times": {"this_property": ["Our DFT code, r²SCAN single point with Bader charges (5 atoms, 800 k-points, spin-polarised): 47 s on 4 vCPUs (AMD EPYC)."]}}